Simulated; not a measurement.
{"formula": "SnS2", "space_group": "P-3m1", "property": "quasiparticle band gap", "method": {"name": "G₀W₀ from r²SCAN, without phonons or spin–orbit coupling, but for the values that name the coupling", "program": "dft", "known_error": "In our tests on 16 semiconductors with heavy atoms, none an oxide, G₀W₀ from r²SCAN missed the measured band gap by 0.2 eV on average without spin–orbit coupling, and by 0.13 with it."}, "notes": ["For the gap with spin–orbit coupling, each band edge is moved as the coupling moves it in r²SCAN.", "The DFT code gives the quasiparticle levels, and our own scripts extrapolate them in plane waves and k-points and interpolate them onto a denser mesh of k-points.", "Coordinates of k are in the reciprocal axes of the conventional cell."], "values": {"band_gap_eV": 2.59, "gap_type": "indirect", "valence_top_at": "near k = (0.09, 0.09, 0)", "conduction_bottom_at": "near k = (0, 0.47, 0.31)", "least_direct_gap_eV": 2.99, "least_direct_gap_at": "near k = (0, 0.46, 0.24)", "numerical_error_eV": 0.07, "quasiparticle_weight_at_valence_top": 0.75, "quasiparticle_weight_at_conduction_bottom": 0.79, "gap_between_the_same_states_in_r²SCAN_eV": 1.75, "gap_between_the_same_states_with_bare_exchange_eV": 8.0, "band_gap_with_spin_orbit_eV": 2.59, "least_direct_gap_with_spin_orbit_eV": 2.99}, "measured": ["The measured band gap is 2.34 eV, an indirect gap, extrapolated to 0 K, by optical absorption, on a single crystal, taken here to be of the form with space group P-3m1 (Kudrynskyi et al., Advanced Functional Materials, 2020).", "A measured gap includes the effects of vibrations and of spin–orbit coupling, which usually narrow it, and an optical one is lower again by the exciton's binding. Where the gap is indirect, a value that isn't said to be direct or indirect may be the lowest direct gap.", "Measured: band gap 2.21 eV (single crystal, grown by chemical vapor transport).", "Measured: band gap 2.22 eV (hexagonal, 300 K).", "Measured: band gap 2.31 eV.", "Measured: smallest direct gap 2.88 eV (CdI2 type, single crystal, forbidden direct transitions, optical absorption).", "Measured: smallest direct gap 2.88 eV (optical measurement)."], "structure": {"cell": {"a": 3.661, "c": 5.965}, "sites": [["Sn", "1a", 0, 0, 0], ["S", "2d", "1/3", "2/3", 0.2455]], "relaxed_in": "r²SCAN+rVV10", "starting_structure": "a measured one from the Crystallography Open Database"}, "ground_state": {"method": "r²SCAN+rVV10", "program": "dft", "energy_above_hull_meV_per_atom": 0, "band_gap_eV": 1.73, "band_gap_with_spin_orbit_eV": 1.73, "magnetic_order": "none"}, "notes_on_the_results": {"notes": ["G₀W₀ starts from r²SCAN without rVV10, whose gap on this structure is 1.75 eV.", "On 144 k-points, with the screening and the empty bands cut off at 100 eV, G₀W₀'s gap is an unconverged 2.48 eV. Extrapolating the mesh, from 64 and 144 points, changes that by +0.05 eV. Extrapolating the basis, by runs with harder PAW files and cutoffs of up to 400 eV on a coarser mesh, and by a remainder that is fitted to higher cutoffs in small cells, changes it by +0.06 eV. An edge lies between the mesh's points, where the correction is interpolated. The numerical error is about ±0.07 eV, mostly from the basis.", "Spin–orbit coupling changes r²SCAN's gap by under 0.02 eV."]}, "run_times": {"this_property": ["G₀W₀@r²SCAN quasiparticle energies with their ground state, 6 runs (3 atoms): from 8 s (9 k-points, 170 bands, 100 eV screening cutoff) to 30 s (9 k-points, 1,275 bands, 400 eV screening cutoff) on 4 vCPUs (Intel Xeon), summing to 82 s.", "r²SCAN+rVV10 single point with band energies, 2 runs (3 atoms, 196 k-points): 3 s (bands at 28 k-points) and 4 s (bands at 5 k-points) on 4 vCPUs (Intel Xeon).", "r²SCAN single point, 2 runs (3 atoms): 3 s (196 k-points) and 4 s (700 k-points) on 4 vCPUs.", "r²SCAN single point with band energies, 4 runs (3 atoms, 196 k-points): from 2 s (bands at 5 k-points) to 5 s (bands at 127 k-points) on 4 vCPUs, summing to 13 s.", "r²SCAN+SOC single point with band energies (3 atoms, 196 k-points, with a search for the band edges over many further k-points): 6 s on 4 vCPUs (Intel Xeon 6975P-C).", "Together these used 7.7 vCPU-minutes."]}}